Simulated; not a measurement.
{"formula": "V3W13", "space_group": "Amm2", "property": "optical response and colour of a metal", "method": {"name": "r²SCAN", "program": "dft", "known_error": "In our tests on 21 metals, its reflectance near 633 nm missed the measured one by 4 percentage points in the median, but by 19 to 28 in copper, TiN and AuAl₂, and in an earlier test by 38 in VN."}, "notes": ["The spectrum is that of independent particles, without local fields or spin–orbit coupling. The free electrons' damping isn't calculated, but taken as 0.1 eV. The transitions between bands are smeared by 0.1 eV, and their lifetimes, which would smooth peaks and dips, are left out.", "A reflectance is a flat surface's at normal incidence, and the colour is that of its mirror reflection in daylight. They and ε are means over polarisations. The film is free-standing and has that mean ε, and the sunlight is AM1.5G. The sphere is far smaller than the wavelength, and a value for a range is a mean over photon energy.", "The lowest plasmon is taken as the first energy at which ε₁ rises through zero with an ε₂ under 2, or under 5 if that zero is sharp. The strongest peak of energy loss can lie far higher. Over 8 eV ε₁ often grazes zero, so the plasmon can be many eV wide, and another zero could have counted. Its energy hasn't been tested against measurement."], "values": {"unscreened_plasma_energy_of_free_electrons_eV": 6.24, "least_unscreened_plasma_energy_over_polarisations_eV": 6.18, "polarisation_of_plasmon_and_onset": "none, as they are those of the mean ε", "lowest_plasmon_eV": 10.54, "interband_onset_eV": null, "reflectance_percent": {"450 nm": 52, "550 nm": 54, "633 nm": 58, "650 nm": 59}, "permittivity_at_633_nm": {"ε1": -1.2, "ε2": 24}, "interband_ε2": {"0.5 eV": 26, "0.75 eV": 28, "1 eV": 36, "1.25 eV": 34, "1.5 eV": 31, "2 eV": 23, "3 eV": 21, "5 eV": 22}, "plasmonic_quality_−ε1/ε2_at_633_nm": 0.05, "colour_CIELAB": {"L*": 79, "a*": 2, "b*": 2, "C*": 3}, "sunlight_absorbed_by_an_opaque_piece_percent": 38, "daylight_through_a_10_nm_film_percent": 19, "width_of_hyperbolic_range_eV": 0.0, "absorption_of_a_small_sphere_in_water_um2_per_um3": {"400 to 700 nm": 11, "700 to 1350 nm": 4.2}, "mean_interband_ε2_from_800_to_2500_nm": 31}, "structure": {"cell": {"a": 6.273, "b": 8.849, "c": 8.879}, "sites": [["V", "2a", 0, 0, 0], ["V", "4c", 0.2492, 0, 0.2481], ["W", "2a", 0, 0, 0.496], ["W", "2b", 0.5, 0, 0.0015], ["W", "2b", 0.5, 0, 0.497], ["W", "4c", 0.2488, 0, 0.7497], ["W", "4d", 0, 0.2469, 0.2486], ["W", "4e", 0.5, 0.2469, 0.249], ["W", "8f", 0.2486, 0.2484, 0.9988]], "relaxed_in": "r²SCAN", "starting_structure": "a calculated one from the Alexandria database"}, "ground_state": {"method": "r²SCAN", "program": "dft", "energy_above_hull_meV_per_atom": 8, "magnetic_order": "none"}, "notes_on_the_results": {"notes": ["The free electrons' plasma energy is 6.24 eV (6.3 along a, 6.2 along b and 6.3 along c). The mean ε₁ first rises through zero at 2.07 eV, but with an ε₂ of 23 that is too damped to count as a plasmon. The lowest zero that is sharp, or has little loss, is the plasmon at 10.54 eV.", "Up to 8 eV, the mean ε₂ of the transitions between bands has local peaks of 36 at 1.1 eV and 23 at 4.8 eV. It is already over 1 at 0.3 eV, the lowest energy that is looked at, so no onset is given. A clear window, in which it stays under 1 just above the plasmon, is looked for only where the plasmon lies under 5 eV.", "The absorption of a small sphere of it in water has no strong, clear peak between 0.5 and 5 eV, but rises to 24 μm² per μm³ by 5 eV. The sphere's plasmon needs ε₁ near −3.5 and a small ε₂.", "From 4.79 eV to 4.93 eV, ε₁ is negative for one polarisation and positive for another. But to count as hyperbolic it has to be larger in size than ε₂ in both, and no such range is 0.05 eV wide. Within that stretch it comes nearest at 4.85 eV, where ε is −0.03 + 23i along a, −0.94 + 22i along b and 1.1 + 23i along c."]}, "run_times": {"this_property": ["r²SCAN single point with independent-particle optics (16 atoms, 250 k-points, 267 bands, k·p interpolation between the k-points): 8.8 min on 4 vCPUs (AMD EPYC)."]}}